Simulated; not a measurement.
{"formula": "Ba5Bi2OS", "space_group": "P4/mmm", "property": "relaxed structure and formation energy", "method": {"name": "r²SCAN+rVV10", "program": "our DFT code"}, "notes": ["A learned potential took the relaxation's first steps, and DFT finished it. No distortion of lower symmetry was looked for, except any that an order of spins or orbitals brings, so the crystal may be unstable against one.", "The values with spin–orbit coupling rest on a further run, with no atom moved. All the others leave it out. In our tests on six compounds, our DFT code and VASP differed by 0.01 eV per atom on average in the coupling's effect on the formation energy.", "The hull is built from a list of measured and predicted phases of these elements, in the same method. Most of those were relaxed by a learned potential and then loosely by DFT, which in a few left the potential's cell as it was.", "Without spin–orbit coupling, which lowers free atoms of Tl, Pb, Bi and Po, the cohesive energy is too high.", "A label such as Ba1 counts that element's sites, in the structure's order.", "Our list of phases has no other structure of this formula, so none was compared.", "Its two gaps alone don't show whether spin–orbit coupling has inverted the bands.", "Without spin–orbit coupling, the gap in r²SCAN+rVV10 of a compound of Pb, Bi or Po can be far wider than the real one, as it is in PbTe and Bi₂Te₃.", "With spin–orbit coupling a gap in r²SCAN+rVV10 is usually too narrow, unless the bands are inverted, so it needn't be nearer the real one than the gap without."], "values": {"formation_energy_eV_per_atom": -1.816, "energy_above_hull_meV_per_atom": 73, "cohesive_energy_eV_per_atom": 4.28, "band_gap_eV": 0.76, "gap_is_direct": true, "least_direct_gap_eV": 0.76, "density_g_per_cm3": 5.77, "volume_Å3_per_atom": 36.86, "magnetic_order": "none", "formation_energy_with_spin_orbit_eV_per_atom": -1.805, "band_gap_with_spin_orbit_eV": 0.24, "least_direct_gap_with_spin_orbit_eV": 0.24, "dimensions_of_bonding": 3, "is_polar": false, "nearest_neighbours_Å": {"Ba–O": 2.58, "Ba–S": 3.03, "Ba–Bi": 3.59}, "neighbours": {"Ba1": "2 Bi at 3.59 Å and 4 S at 3.65 Å", "Ba2": "2 O at 2.58 Å (180° apart), 4 Ba at 3.65 Å and 4 Bi at 3.68 Å", "Ba3": "1 S at 3.03 Å, 1 O at 3.18 Å (S–Ba–O 180°) and 4 Bi at 3.70 Å", "Bi": "9 Ba (1 at 3.59, 4 at 3.68 and 4 at 3.70 Å)", "O": "6 Ba (4 at 2.58 and 2 at 3.18 Å) [OBa₆ octahedron, uneven bonds]", "S": "6 Ba (2 at 3.03 and 4 at 3.65 Å, the nearest two 180° apart) [SBa₆ octahedron, uneven bonds]"}, "lowest_mixture_of_other_formulas": [{"formula": "Ba4Bi2O", "space_group": "I4mm", "share_of_atoms": 0.778, "formation_energy_eV_per_atom": -1.729, "structure_is_from": "the Materials Project"}, {"formula": "BaS", "space_group": "Fm-3m", "share_of_atoms": 0.222, "formation_energy_eV_per_atom": -2.448, "structure_is_from": "the Materials Project"}], "energy_above_that_mixture_meV_per_atom": 73}, "structure": {"cell": {"a": 5.168, "c": 12.419}, "sites": [["Ba", "1a", 0, 0, 0], ["Ba", "2e", 0, 0.5, 0.5], ["Ba", "2h", 0.5, 0.5, 0.2436], ["Bi", "2g", 0, 0, 0.2889], ["O", "1d", 0.5, 0.5, 0.5], ["S", "1c", 0.5, 0.5, 0]], "relaxed_in": "r²SCAN+rVV10", "before_relaxation": {"source": "a calculated one from the Alexandria database", "space_group": "P4/mmm", "cell": {"a": 5.261, "c": 12.556}, "sites": [["Ba", "1a", 0, 0, 0], ["Ba", "2e", 0, 0.5, 0.5], ["Ba", "2h", 0.5, 0.5, 0.2423], ["Bi", "2g", 0, 0, 0.2885], ["O", "1d", 0.5, 0.5, 0.5], ["S", "1c", 0.5, 0.5, 0]]}}, "notes_on_the_results": {"notes": ["Through its 4 S, Ba1 shares edges with 4 Ba, and corners with 12 Ba (Ba–S–Ba 90 to 180°). Through its 2 O, Ba2 shares corners with 10 Ba (Ba–O–Ba 90 to 180°). Through its 1 O and 1 S, Ba3 shares corners with 10 Ba (Ba–O/S–Ba 90 to 180°). That count leaves out Bi.", "The formation energy is relative to bcc Ba, rhombohedral Bi, O₂ molecules and orthorhombic S₈.", "No moments survive from a start with parallel spins.", "The band gap is direct, at Γ."], "on_the_method": {"known_error": "On compounds with a large volume per atom in our tests, it missed measured formation enthalpies by 0.06 eV per atom and volumes by 1.7% on average. Its competing phases and elements may have used any of our builds. Put on one zero, their energies agreed within 0.13 meV per atom in nine of ten, but about one magnetic run in fifty ended in another state."}}, "run_times": {"relaxation_and_ground_state": ["The learned potential PET-MAD, first guess at the structure, which DFT may not use (9 atoms): 19 s on 4 vCPUs (AMD EPYC).", "Our DFT code, r²SCAN+rVV10 single point (9 atoms, 32 k-points, spin-polarised): 12 s on 4 vCPUs (AMD EPYC).", "Our DFT code, r²SCAN+rVV10 relaxation (9 atoms, 64 k-points, 5 steps): 25 s on 4 vCPUs (AMD EPYC).", "Our DFT code, r²SCAN+rVV10 relaxation (9 atoms, 147 k-points, 2 steps): 8 s on 16 vCPUs (AMD EPYC).", "Our DFT code, r²SCAN+rVV10 single point with band energies (9 atoms, 72 k-points, bands at 63 k-points): 11 s on 16 vCPUs (AMD EPYC).", "Our DFT code, r²SCAN+rVV10 single point with band energies (9 atoms, 72 k-points, bands at 3 k-points): 12 s on 4 vCPUs (AMD EPYC).", "Our DFT code, r²SCAN+rVV10 single point (9 atoms, 32 k-points): 9 s on 4 vCPUs (AMD EPYC).", "Our DFT code, r²SCAN+rVV10+SOC single point with band energies, 2 runs (9 atoms, 32 k-points): 9 s (bands at 9 k-points) and 13 s (with a search for the band edges over many further k-points) on 16 vCPUs (AMD EPYC).", "Together these used 16 vCPU-minutes."]}}